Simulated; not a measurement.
{"formula": "BaMgAu4In2", "space_group": "R-3m", "property": "Bader charges", "method": {"name": "r²SCAN, with Bader's analysis of the density", "program": "our DFT code", "known_error": "In our tests on over 100 crystals, our DFT code's and VASP's mean charges of an element differed by 0.01 e in the median, and by about 0.3 e at most, in perchlorates, where our DFT code's match a calculation with all the electrons."}, "notes": ["Sites are numbered by element in the order of the structure's list, and are given only where an element's atoms differ by 0.05 e or more.", "A Bader charge is not an oxidation state: in a salt it's usually smaller, and in an alloy it also counts how the atoms share the space.", "Our own script averages the atoms' charges, and gives any maximum of the density on a bond between two like atoms of a non-metal or metalloid to those atoms.", "Electrons between the atoms, as in an electride, count as an atom's unless the density has a maximum there.", "The values leave out spin–orbit coupling."], "values": {"mean_charges_e": {"Ba": 1.34, "Mg": 1.63, "Au": -1.02, "In": 0.56}, "charges_of_unlike_sites_e": {"Au1": -0.98, "Au2": -1.07}, "mean_basin_volumes_Å3": {"Ba": 27.6, "Mg": 5.7, "Au": 27.9, "In": 20.6}}, "structure": {"cell": {"a": 4.687, "c": 29.342}, "sites": [["Ba", "3a", 0, 0, 0], ["Mg", "3b", 0, 0, 0.5], ["Au", "6c", 0, 0, 0.1407], ["Au", "6c", 0, 0, 0.4043], ["In", "6c", 0, 0, 0.2393]], "relaxed_in": "r²SCAN", "starting_structure": "a calculated one from the Alexandria database"}, "ground_state": {"method": "r²SCAN", "program": "our DFT code", "energy_above_hull_meV_per_atom": 61, "magnetic_order": "none"}, "run_times": {"this_property": ["Our DFT code, r²SCAN single point with Bader charges (8 atoms, 578 k-points): 29 s on 4 vCPUs (AMD EPYC)."]}}